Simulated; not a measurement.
{"formula": "Hf2S3", "space_group": "R-3", "property": "electric field gradients and quadrupole couplings", "method": {"name": "r²SCAN", "program": "dft", "known_error": "In our tests on 74 crystals, 83 quadrupole couplings of various elements lay typically 10% from the measured ones, and within 25% four times in five, though small ones can be far off."}, "notes": ["The gradients are for atoms at rest. Vzz is the tensor's principal value of largest size. A coupling is the size of eQVzz/h, for the isotope's tabulated quadrupole moment Q (Stone, IAEA, INDC(NDS)-0833, 2021). A site's number counts its element's sites in the structure's order.", "Spin–orbit coupling is left out, which can move the gradients at and beside Hf. In our tests it moved some heavy elements' by next to nothing, and Bi's in Bi₂Se₃ by over half."], "caution": "Some of these results are doubtful; see the notes after them.", "values": {"sites": {"Hf1": {"Vzz_1e21_V_per_m2": -25.4, "asymmetry": 0.0, "isotope": "177Hf", "quadrupole_coupling_size_MHz": 2074, "highest_NQR_line_MHz": 444}, "Hf2": {"Vzz_1e21_V_per_m2": -9.0, "asymmetry": 0.0, "isotope": "177Hf", "quadrupole_coupling_size_MHz": 734, "highest_NQR_line_MHz": 157}, "Hf3": {"Vzz_1e21_V_per_m2": -14.6, "asymmetry": 0.0, "isotope": "177Hf", "quadrupole_coupling_size_MHz": 1190, "highest_NQR_line_MHz": 255}, "S": {"Vzz_1e21_V_per_m2": -1.94, "asymmetry": 0.53, "Vzz_axis": "at right angles to c", "isotope": "33S", "quadrupole_coupling_size_MHz": 3.26, "highest_NQR_line_MHz": 1.7}}}, "structure": {"cell": {"a": 6.194, "c": 18.308}, "sites": [["Hf", "3a", 0, 0, 0], ["Hf", "3b", 0, 0, 0.5], ["Hf", "6c", 0, 0, 0.1685], ["S", "18f", 0.0025, 0.3375, 0.2506]], "relaxed_in": "r²SCAN", "starting_structure": "a guess, made by putting other elements into another crystal's structure, and relaxing or resizing it with learned potentials"}, "ground_state": {"method": "r²SCAN", "program": "dft", "energy_above_hull_meV_per_atom": 43, "magnetic_order": "none"}, "notes_on_the_results": {"notes": ["By Löwdin's projections, S's p orbital along the axis of Vzz holds 1.56 electrons, and the two across it 1.53 each on average. These counts move charge from anions to cations, so they compare only between sites with like neighbours, and to about 0.03 electron. In our tests an imbalance of under 0.2 electron followed the gradient poorly.", "At Hf1, Hf2 and Hf3, a coarser mesh of k-points may change the gradient by up to a quarter, or by 0.04 × 10²¹ V/m² where it is small.", "The remaining notes are on the crystal's structure and ground state.", "Another structure of this formula, one built by analogy with a form of Hf₂Se₃, in space group Cc, lies 40 meV per atom below the crystal."]}, "run_times": {"this_property": ["r²SCAN single point with electric field gradients, 2 runs (10 atoms): 13 s (1,024 k-points) and 28 s (13×13×13 k-mesh) on 16 vCPUs (AMD EPYC).", "r²SCAN single point (10 atoms, 448 k-points): 12 s on 16 vCPUs (AMD EPYC).", "Together these used 14 vCPU-minutes."]}}